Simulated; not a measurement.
{"formula": "AgZnNi2F8", "space_group": "C2/m", "property": "dielectric response", "method": {"name": "r²SCAN+U (U = 2.4 eV on Ni) finite displacements for the vibrations and the Born charges, by forces and Berry phases, and HSE06 perturbation theory for the electronic permittivity, at 0 K, in its magnetic order", "program": "dft", "known_error": "In our tests of this method on magnetic insulators in which HSE06 gave a value, most of them with a U, the electronic permittivity was typically 5% from the measured one (12 crystals, whose mean errors reached 10%), and the static one typically 7% (15, many measured at room temperature, whose mean errors reached 21%), but no tested crystal had a moment on a 4d or 5d metal."}, "notes": ["Perturbation theory here doesn't take r²SCAN with spin, so the electronic permittivity is HSE06's, on the same structure.", "The indices and the reflectance, at normal incidence, hold well below the gap and above the vibrations, and the polarisability is by Clausius and Mossotti's relation. A single permittivity is a mean over directions, and the single index and the reflectance follow from the mean electronic permittivity. The principal indices are listed lowest first, and the birefringence is their spread.", "Tensors have x along a and y in the plane of a and b, and a Born tensor is that of the atom at its site's listed position, with a row for each direction of the field. An element's sites are numbered in the structure's order.", "The listed frequencies are harmonic, at Γ and transverse, with each degenerate set given once. Stability away from Γ wasn't calculated.", "The remaining notes are on the crystal's structure and ground state.", "r²SCAN+U can choose the wrong magnetic order, or give one to a crystal that really has none."], "caution": "Some of these results are doubtful; see the notes after them.", "values": {"static_permittivity": 6.12, "electronic_permittivity": 2.71, "ionic_permittivity": 3.41, "refractive_index": 1.65, "principal_refractive_indices": [1.556, 1.683, 1.695], "birefringence": 0.139, "reflectance_below_the_gap": 0.06, "electronic_polarisability_Å3_per_formula_unit": 12.6, "static_permittivity_tensor": [[5.37, 0, -0.12], [0, 6.91, 0], [-0.12, 0, 6.06]], "electronic_permittivity_tensor": [[2.59, 0, 0.22], [0, 2.83, 0], [0.22, 0, 2.7]], "born_charges_e": [{"site": "Ag", "mean": 2.19, "tensor": [[1.83, 0, 0.33], [0, 2.6, 0], [0.25, 0, 2.14]]}, {"site": "Zn", "mean": 2.37, "tensor": [[2.07, 0, 0.3], [0, 2.4, 0], [-0.15, 0, 2.65]]}, {"site": "Ni", "mean": 2.25, "tensor": [[2.37, 0, 0.06], [0, 1.99, 0], [0.13, 0, 2.38]]}, {"site": "F1", "mean": -1.09, "tensor": [[-0.55, 0, 0.17], [0, -1.8, 0], [0.05, 0, -0.93]]}, {"site": "F2", "mean": -1.18, "tensor": [[-0.66, 0, -0.14], [0, -1.51, 0], [-0.01, 0, -1.39]]}, {"site": "F3", "mean": -1.08, "tensor": [[-1.41, 0, -0.29], [0, -0.51, 0], [-0.04, 0, -1.31]]}, {"site": "F4", "mean": -1.17, "tensor": [[-1.69, 0, -0.12], [0, -0.68, 0], [-0.18, 0, -1.15]]}], "infrared_active_frequencies_cm-1": [96, 125, 128, 161, 176, 184, 193, 215, 241, 268, 312, 342, 343, 364, 370, 402, 446, 493], "permittivity_that_each_adds": [0.01, 0.05, 0.07, 0.46, 0.07, 0.34, 0.4, 0.03, 0.0, 0.22, 0.48, 0.05, 0.18, 0.15, 0.0, 0.51, 0.28, 0.1], "other_optical_frequencies_cm-1": [44, 146, 169, 181, 189, 247, 247, 257, 263, 322, 342, 358, 403, 466, 515], "highest_polar_longitudinal_frequency_cm-1": 566}, "structure": {"cell": {"a": 6.753, "b": 6.711, "c": 6.414, "beta": 92.6}, "sites": [["Ag", "2a", 0, 0, 0], ["Zn", "2c", 0, 0, 0.5], ["Ni", "4i", 0.498, 0, 0.2582], ["F", "4g", 0, 0.3171, 0], ["F", "4h", 0, 0.3054, 0.5], ["F", "4i", 0.2022, 0, 0.2612], ["F", "4i", 0.2131, 0, 0.7174]], "relaxed_in": "r²SCAN+U (U = 2.4 eV on Ni)", "starting_structure": "a calculated one from the Alexandria database"}, "ground_state": {"method": "r²SCAN+U", "program": "dft", "energy_above_hull_meV_per_atom": 36, "magnetic_order": "antiferromagnetic", "kind_of_order_is_decided_in_this_method": false}, "notes_on_the_results": {"notes": ["Of the 3.41 that the ions add to the mean permittivity, 0.51 comes from the vibration at 402 cm⁻¹ (kinetic energy 83% F and 10% Ni), 0.48 from that at 312 cm⁻¹ (72% F and 24% Ni) and 0.46 from that at 161 cm⁻¹ (63% F and 31% Zn). The polar vibrations' mean frequency, weighted by what each adds and taken over inverse squares, is 232 cm⁻¹. That leaves out those under 128 cm⁻¹, which together add only 0.06.", "The lowest optical vibration's kinetic energy is 100% F, and the highest one's 98% F.", "Where the gap without exact exchange is narrow or closed, as it is here, HSE06's electronic permittivity can be far off.", "The structure's symmetry forbids piezoelectricity.", "For comparison, the crystal was relaxed again and calculated wholly in PBEsol, with a U of 5 eV on Ag and 6.2 eV on Ni. Its volume there is 0.5% larger. Its gap on the k-mesh is then 1.18 eV. That gives a mean electronic permittivity of 3.24 and a static one of 6.84, with the lowest vibration at 48 cm⁻¹. That relaxation, and any run in PBEsol with phonons or Berry phases, count in this record's times, but not in its values.", "The remaining notes are on the crystal's structure and ground state.", "The magnetic order is undecided, since the lowest states are too close to rank with confidence.", "The gap depends on the order: in r²SCAN+U and on the same k-points, another state, with a net moment of 3.0 μB per formula unit, has a gap that is 0.07 eV narrower.", "The crystal has moments on Ag, which has no U, and in our tests on such compounds the gap in r²SCAN+U was typically a third of HSE06's."]}, "run_times": {"this_property": ["r²SCAN+U finite-difference Γ-point phonons with their ground state (24 atoms, 128 k-points, spin-polarised): 23 min on 16 vCPUs (AMD EPYC).", "r²SCAN+U single point with Berry-phase polarisation, 23 runs (24 atoms, 192 k-points, spin-polarised): 31 s to 1.7 min each on 16 vCPUs, summing to 28 min.", "HSE06 single point (24 atoms, 32 k-points, spin-polarised): 73 s on 16 vCPUs (AMD EPYC).", "HSE06 DFPT permittivity and Born charges with their ground state (24 atoms, 32 k-points, spin-polarised): 79 min on 32 vCPUs (Intel Xeon).", "PBEsol+U single point, 4 runs (24 atoms, spin-polarised): from 12 s (16 k-points, light settings) to 23 s (32 k-points) on 4 vCPUs (AMD EPYC), summing to 66 s.", "PBEsol+U single point (24 atoms, 128 k-points, spin-polarised): 12 s on 16 vCPUs (AMD EPYC).", "PBEsol+U search for the lowest filling of the orbitals, 2 runs (24 atoms, 9 k-points, spin-polarised, light settings): 7 to 15 s each on 4 vCPUs (AMD EPYC).", "PBEsol+U relaxation (24 atoms, 32 k-points, spin-polarised, 7 steps): 20 s on 16 vCPUs (AMD EPYC).", "PBEsol+U single point with band energies, 2 runs (24 atoms, 128 k-points, spin-polarised): 23 s (bands at 78 k-points) and 25 s (bands at 61 k-points) on 16 vCPUs (AMD EPYC).", "PBEsol+U DFPT Γ-point phonons, permittivity and Born charges with their ground state (24 atoms, 96 k-points, further k-points of its own for the field's response, spin-polarised): 4.7 min on 16 vCPUs (AMD EPYC).", "Together these used 58 vCPU-hours."]}}